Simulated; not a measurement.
{"formula": "CaY3Mg2", "space_group": "P4/mmm", "property": "a calculation that gave no result", "of": {"calculation": "the spins' linear response", "settings": {"transition": "Néel", "functional": "r2SCAN"}}, "method": {"name": "the spins' linear response, for the crystal as relaxed in r²SCAN", "program": "dft"}, "caution": "The crystal's structure or ground state is in some doubt; see the notes after the results.", "structure": {"cell": {"a": 3.81, "c": 12.831}, "sites": [["Ca", "1a", 0, 0, 0], ["Y", "1d", 0.5, 0.5, 0.5], ["Y", "2h", 0.5, 0.5, 0.2091], ["Mg", "2g", 0, 0, 0.3542]], "relaxed_in": "r²SCAN", "starting_structure": "a calculated one from the Alexandria database"}, "ground_state": {"method": "r²SCAN", "program": "dft", "energy_above_hull_meV_per_atom": 52, "magnetic_order": "antiferromagnetic", "kind_of_order_is_decided_in_this_method": false}, "notes_on_the_results": {"notes": ["The calculation in r²SCAN gave no ordering temperature. The response couldn't be completed, as happens where a moment dies on the finer mesh or the state is unstable, so there are no values.", "The remaining notes are on the crystal's structure and ground state.", "The magnetic order is undecided, since the lowest states are too close to rank with confidence. DFT often gives a metal weak moments that the real one lacks, so this one's may not be real.", "In its magnetic order, a distortion strains the crystal by up to 0.5%, which is averaged out in the structure that is given."]}, "run_times": {"this_calculation": ["r²SCAN single point (12 atoms, 48 k-points, spin-polarised, light settings): 43 s on 4 vCPUs (AMD EPYC).", "r²SCAN single point with exchange couplings, stopped by an error (12 atoms, 256 k-points, spin-polarised): 4.5 min on 16 vCPUs (AMD EPYC).", "Together these used 76 vCPU-minutes."]}}